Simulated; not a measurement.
{"formula": "SOF2", "space_group": "P2_1/c", "property": "relaxed structure and formation energy", "method": {"name": "r²SCAN+rVV10", "program": "dft", "known_error": "On crystals of molecules or chains in our tests, it missed measured formation enthalpies by 0.07 eV per atom and volumes by 3% on average; but in 131 F-rich crystals, r²SCAN+rVV10, mostly without a U, made every volume smaller than the measured one, by 6% on average. Its competing phases and elements may have used any of our builds. Put on one zero, their energies agreed within 0.13 meV per atom in nine of ten, but about one magnetic run in fifty ended in another state."}, "notes": ["A learned potential took the relaxation's first steps, and DFT finished it. No distortion of lower symmetry was looked for, except any that an order of spins or orbitals brings, so the crystal may be unstable against one.", "The hull is built from a list of measured and predicted phases of these elements, in the same method. Most of those were relaxed by a learned potential and then loosely by DFT, which in a few left the potential's cell as it was.", "The cohesive energy is relative to free atoms, and not to free molecules.", "A label such as S1 counts that element's sites, in the structure's order.", "In a crystal of molecules, the gap in r²SCAN+rVV10 was typically 35 to 45% narrower than by G₀W₀ in our tests."], "structure": {"cell": {"a": 5.146, "b": 6.689, "c": 13.97, "beta": 98.48}, "sites": [["S", "4e", 0.0393, 0.2352, 0.347], ["S", "4e", 0.4473, 0.1688, 0.1345], ["O", "4e", 0.0083, 0.7044, 0.2556], ["O", "4e", 0.4692, 0.5315, 0.6709], ["F", "4e", 0.1654, 0.5934, 0.11], ["F", "4e", 0.1828, 0.1696, 0.0575], ["F", "4e", 0.2819, 0.0928, 0.3855], ["F", "4e", 0.3698, 0.6767, 0.4486]], "relaxed_in": "r²SCAN+rVV10", "before_relaxation": {"source": "a calculated one from the Materials Project", "space_group": "P2_1/c", "cell": {"a": 5.187, "b": 6.842, "c": 14.166, "beta": 97.66}, "sites": [["S", "4e", 0.0357, 0.2278, 0.3503], ["S", "4e", 0.4535, 0.1622, 0.1371], ["O", "4e", 0.006, 0.6993, 0.2502], ["O", "4e", 0.4717, 0.5345, 0.6701], ["F", "4e", 0.1694, 0.5876, 0.108], ["F", "4e", 0.1944, 0.1685, 0.0609], ["F", "4e", 0.2762, 0.0891, 0.3882], ["F", "4e", 0.3608, 0.6742, 0.4445]]}}, "values": {"formation_energy_eV_per_atom": -1.651, "energy_above_hull_meV_per_atom": 0, "cohesive_energy_eV_per_atom": 3.58, "band_gap_eV": 5.63, "gap_is_direct": false, "least_direct_gap_eV": 5.66, "density_g_per_cm3": 2.4, "volume_Å3_per_atom": 14.86, "magnetic_order": "none", "dimensions_of_bonding": 0, "is_polar": false, "nearest_neighbours_Å": {"S–O": 1.43, "S–F": 1.6}, "neighbours": {"S1 and S2": "1 O at 1.43 Å and 2 F at 1.60 to 1.61 Å", "O1 and O2": "1 S at 1.43 Å", "F1, F2, F3 and F4": "1 S at 1.60 to 1.61 Å"}, "lowest_mixture_of_other_formulas": [{"formula": "SO2F2", "space_group": "P4_12_12", "share_of_atoms": 0.625, "formation_energy_eV_per_atom": -1.669, "structure_is_from": "the Materials Project"}, {"formula": "SF6", "space_group": "C2/m", "share_of_atoms": 0.292, "formation_energy_eV_per_atom": -1.961, "structure_is_from": "the Materials Project"}, {"formula": "S", "share_of_atoms": 0.083}], "energy_above_that_mixture_meV_per_atom": -36}, "notes_on_the_results": {"notes": ["The strongest bonds, judged by their lengths, form separate SOF₂ groups, and the shortest contact between those is F–F at 2.83 Å.", "The formation energy is relative to orthorhombic S₈, O₂ molecules and F₂ molecules.", "An estimate puts this formula's other structure higher. It rests on a stored DFT result in the DFT code's r²SCAN+D4, shifted by a fit to the scale of the DFT code's r²SCAN+rVV10. Only the shift depends on a structure that a learned potential relaxed. The nearest is in space group Pca2_1, and is estimated to lie about 15 meV per atom higher.", "The relaxed crystal is itself among the listed phases, one from the Materials Project, and the Materials Project or the COD lists a sample in its space group.", "No moments survive from a start with parallel spins.", "The band gap is indirect, from Γ to a point near k = (0.11, 0.38, 0.36). The least direct gap lies at Γ. Here k is in the reciprocal axes of the conventional cell."]}, "run_times": {"relaxation_and_ground_state": ["The learned potential PET-MAD, first guess at the structure, which DFT may not use (32 atoms): 11 s on 4 vCPUs (AMD EPYC).", "r²SCAN+rVV10 single point (32 atoms, 24 k-points, spin-polarised): 12 s on 16 vCPUs (AMD EPYC).", "r²SCAN+rVV10 relaxation, 2 runs (32 atoms): 12 s (84 k-points, 2 steps) and 20 s (24 k-points, 10 steps) on 16 vCPUs (AMD EPYC).", "r²SCAN+rVV10 single point with band energies, 2 runs (32 atoms, 24 k-points): 9 s (bands at 20 k-points) and 15 s (bands at 61 k-points) on 16 vCPUs.", "Together these used 19 vCPU-minutes."]}}